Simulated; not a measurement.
{"formula": "Ra2AgScO4", "space_group": "P4/mmm", "property": "electric field gradients and quadrupole couplings", "method": {"name": "r²SCAN", "program": "dft", "known_error": "In our tests on 74 crystals, 83 quadrupole couplings of various elements lay typically 10% from the measured ones, and within 25% four times in five, though small ones can be far off."}, "notes": ["The gradients are for atoms at rest. Vzz is the tensor's principal value of largest size. A coupling is the size of eQVzz/h, for the isotope's tabulated quadrupole moment Q (Stone, IAEA, INDC(NDS)-0833, 2021). A site's number counts its element's sites in the structure's order.", "We haven't compared a gradient at Ra with measurement, so the known error doesn't cover it.", "The values leave out spin–orbit coupling.", "The remaining notes are on the crystal's structure and ground state.", "Nearly all the compounds of Ra from which the hull is built are copies of like elements' compounds, so a missing competing phase is likelier than usual.", "r²SCAN puts Cu's and Ag's filled d levels too high, so such a compound's gap is typically 0.8 to 1.5 eV too narrow, and can close."], "values": {"sites": {"Ag": {"Vzz_1e21_V_per_m2": -25.8, "asymmetry": 0.0}, "Ra": {"Vzz_1e21_V_per_m2": 35.3, "asymmetry": 0.0}, "Sc": {"Vzz_1e21_V_per_m2": 5.17, "asymmetry": 0.0, "Vzz_axis": "along c (towards a neighbouring O)", "isotope": "45Sc", "quadrupole_coupling_size_MHz": 27.5, "highest_NQR_line_MHz": 5.89}, "O1": {"Vzz_1e21_V_per_m2": -1.01, "asymmetry": 0.09, "isotope": "17O", "quadrupole_coupling_size_MHz": 0.622, "highest_NQR_line_MHz": 0.186}, "O2": {"Vzz_1e21_V_per_m2": 8.75, "asymmetry": 0.0, "isotope": "17O", "quadrupole_coupling_size_MHz": 5.42, "highest_NQR_line_MHz": 1.63}}}, "structure": {"cell": {"a": 4.19, "c": 8.426}, "sites": [["Ag", "1a", 0, 0, 0], ["Ra", "2h", 0.5, 0.5, 0.2725], ["Sc", "1b", 0, 0, 0.5], ["O", "2e", 0, 0.5, 0.5], ["O", "2g", 0, 0, 0.2397]], "relaxed_in": "r²SCAN", "starting_structure": "a guess, made by putting other elements into another crystal's structure, with its cell estimated from like compounds, by learned potentials and a fit to DFT's volumes"}, "ground_state": {"method": "r²SCAN", "program": "dft", "energy_above_hull_meV_per_atom": 0, "magnetic_order": "none"}, "run_times": {"this_property": ["r²SCAN single point with electric field gradients (8 atoms, 294 k-points): 27 s on 4 vCPUs (Intel Xeon)."]}}